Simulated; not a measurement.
{"formula": "Sb2Se3", "space_group": "Pnma", "property": "a dopant's or impurity's charge states, levels and formation energy", "of": {"defect": "interstitial Mo"}, "series": ["Guests between the atoms in Sb2Se3 (Pnma)", "Mo between the atoms in different crystals"], "results": {"r²SCAN+rVV10": {"method": {"name": "r²SCAN+rVV10 supercell at one k-point, searched from several starting structures in PBEsol, corrected for its size, and set against HSE06's band edges, with the energies of the states that are stable or nearly so from a larger supercell of 120 atoms at four k-points", "program": "VASP 6.6.1 for the supercells and the alignment of the band edges, and our DFT code for the host's permittivities, gap in HSE06 and competing phases, with our own scripts for the search, the relaxations and the size correction", "known_error": "As it's run here, against 10 measured levels of interstitials (all in Si or Ge), this method was 0.08 eV off on average, or 7% of the gap (18% at worst), where guessing mid-gap is 27% off. Any that it didn't find in the gap (2) count as at its edge. That passed our mark. As it's run here, against 33 measured levels of 4d and 5d metals on a site (21 in Si or Ge), this method was 0.18 eV off on average, or 14% of the gap (35% at worst), and mostly too high, where guessing mid-gap is 26% off. Any that it didn't find in the gap (5) count as at its edge. That passed our mark. The tests of the method as it's run here weren't blind: the calculation, and our rules for which values count, were refined after results on those cases had been seen, though nothing was fitted to them. Formation energies were checked only for 8 interstitial 3d metals in Si, and were 0.43 eV (16%) from measured ones on average, and mostly too low.", "formation_energies": "They are VASP's, all lowered by 0.06 eV, which is our DFT code's difference from it on single points at a charge of +3, each with its own elements. That is because VASP's PAW files here are lighter. At a charge of −4 the shifted energy still lies about 0.12 eV below our DFT code's."}, "values": {"host_band_gap_in_HSE06_eV": 1.41, "stable_charges": [6, 5, 4, 3, -2, -3, -4], "transition_levels": [{"charges": "+6/+5", "above_valence_band_eV": 0.24, "below_conduction_band_eV": 1.17}, {"charges": "+5/+4", "above_valence_band_eV": 0.29, "below_conduction_band_eV": 1.12}, {"charges": "+4/+3", "above_valence_band_eV": 0.33, "below_conduction_band_eV": 1.08}, {"charges": "+3/-2", "above_valence_band_eV": 1.0, "below_conduction_band_eV": 0.42}, {"charges": "-2/-3", "above_valence_band_eV": 1.18, "below_conduction_band_eV": 0.23}, {"charges": "-3/-4", "above_valence_band_eV": 1.23, "below_conduction_band_eV": 0.18}], "formation_energy_with_fermi_level_at_valence_band_top_eV": {"+6": -0.88, "+5": -0.65, "+4": -0.35, "+3": -0.02, "+2": 1.11, "+1": 2.26, "0": 3.08, "-1": 4.11, "-2": 4.96, "-3": 6.14, "-4": 7.37}, "formation_energy_with_fermi_level_in_mid_gap_eV": 2.09, "growth_for_these_energies": {"favours_the_defect": "most", "chemical_potentials_from_elements_at_0_K_eV": {"Mo": -1.3}, "in_equilibrium_with": ["elemental Sb", "solid MoSe₂ from the Materials Project"]}, "unpaired_electrons": {"+6": 0, "+5": 1, "+4": 2, "+3": 3, "-2": 2, "-3": 1, "-4": 0}}, "bader_charges": {"method": "Bader's partition of r²SCAN+rVV10's density in our DFT code, on VASP's structures and spins, in units of e. They are usually much smaller than formal charges.", "by_the_cell's_charge": {"+6": {"guest": 1.26, "nearest_neighbours": [{"element": "Se", "count": 4, "mean_charge": -0.48, "in_the_perfect_crystal": -0.66}]}, "+5": {"guest": 1.27, "nearest_neighbours": [{"element": "Se", "count": 5, "mean_charge": -0.59, "in_the_perfect_crystal": -0.68}]}, "+4": {"guest": 1.21, "nearest_neighbours": [{"element": "Sb", "count": 1, "mean_charge": 0.88, "in_the_perfect_crystal": 1.01}, {"element": "Se", "count": 5, "mean_charge": -0.64, "in_the_perfect_crystal": -0.68}]}, "+3": {"guest": 1.13, "nearest_neighbours": [{"element": "Sb", "count": 1, "mean_charge": 0.84, "in_the_perfect_crystal": 1.0}, {"element": "Se", "count": 5, "mean_charge": -0.69, "in_the_perfect_crystal": -0.68}]}, "−2": {"guest": 0.78, "nearest_neighbours": [{"element": "Sb", "count": 3, "mean_charge": 0.57, "in_the_perfect_crystal": 1.0}, {"element": "Se", "count": 4, "mean_charge": -0.73, "in_the_perfect_crystal": -0.68}]}, "−3": {"guest": 0.67, "nearest_neighbours": [{"element": "Sb", "count": 4, "mean_charge": 0.61, "in_the_perfect_crystal": 1.01}, {"element": "Se", "count": 4, "mean_charge": -0.73, "in_the_perfect_crystal": -0.68}]}, "−4": {"guest": 0.58, "nearest_neighbours": [{"element": "Sb", "count": 4, "mean_charge": 0.56, "in_the_perfect_crystal": 1.01}, {"element": "Se", "count": 4, "mean_charge": -0.74, "in_the_perfect_crystal": -0.68}]}}}, "second_code": {"method": "Our DFT code repeated the stable states in r²SCAN+rVV10 as single points on VASP's structures and spins, with its own PAW files and its own energies of the elements. It then searched each for a lower electronic state, with the spin free and the atoms held. The structures, the band edges, any change in a larger supercell and any hydrogen-like estimate are taken from the first calculation, so those aren't checked.", "levels_above_valence_band": {"(+6/+5)": {"VASP_eV": 0.24, "dft_eV": 0.19, "difference_as_percent_of_the_gap": -3.1}, "(+5/+4)": {"VASP_eV": 0.29, "dft_eV": 0.29, "difference_as_percent_of_the_gap": -0.3}, "(+4/+3)": {"VASP_eV": 0.33, "dft_eV": 0.32, "difference_as_percent_of_the_gap": -0.6}, "(+3/−2)": {"VASP_eV": 1.0, "dft_eV": 1.01, "difference_as_percent_of_the_gap": 1.1}, "(−2/−3)": {"VASP_eV": 1.18, "dft_eV": 1.2, "difference_as_percent_of_the_gap": 1.2}, "(−3/−4)": {"VASP_eV": 1.23, "dft_eV": 1.25, "difference_as_percent_of_the_gap": 1.7}}, "formation_energy_from_the_elements_in_mid_gap": {"VASP_eV": 0.86, "dft_eV": 0.8, "difference_as_percent": -7.2}, "search_by_charge": {"+6": "It found no state more than 0.05 eV lower.", "+5": "It found no state more than 0.05 eV lower.", "+4": "It found no state more than 0.05 eV lower.", "+3": "It found no state more than 0.05 eV lower.", "−2": "It found no state more than 0.05 eV lower.", "−3": "It found no state more than 0.05 eV lower.", "−4": "It found no state more than 0.05 eV lower."}}, "g0w0": {"method": "Our DFT code ran G₀W₀ from r²SCAN, without spin–orbit coupling, on the host's own cell, with a k-mesh of 4×2×2, and on the defect's closed shells, with the supercell's 60 sites and one k-point. A closed shell's quasiparticle gives the level with the atoms held, and our own code corrects that for the cell's size, taking its charge as a point. VASP's energy of the relaxation that follows is added where an electron leaves, and subtracted where one arrives. A level that takes several electrons at once is the mean of its steps. These levels weren't converged in the cell's size or checked against measurements, and a d or f level can depend strongly on the functional from which G₀W₀ starts.", "host's_gap_eV": 1.41, "levels": {"(+6/+5)": {"r²SCAN+rVV10's_level_as_percent_of_HSE06's_gap": 17, "G₀W₀'s_level_above_its_valence_band_eV": 0.27, "as_percent_of_its_gap": 19, "steps": [{"from_charge": 6, "to_charge": 5, "G₀W₀'s_level_with_the_atoms_held_eV": 0.97, "r²SCAN+rVV10's_relaxation_energy_eV": 1.04, "doubt": "Relaxed from its copy nearest the initial structure, the final state lies 0.07 eV higher in this supercell, so the relaxation energy is unsure by at least that difference.", "change_in_a_larger_supercell_eV": 0.34}]}, "(−3/−4)": {"r²SCAN+rVV10's_level_as_percent_of_HSE06's_gap": 87, "G₀W₀'s_level_above_its_valence_band_eV": 1.21, "as_percent_of_its_gap": 86, "steps": [{"from_charge": -4, "to_charge": -3, "G₀W₀'s_level_with_the_atoms_held_eV": 0.98, "r²SCAN+rVV10's_relaxation_energy_eV": 0.19, "change_in_a_larger_supercell_eV": 0.04}]}}}}, "HSE06": {"method": {"name": "HSE06 supercell at one k-point, with the atoms relaxed from where r²SCAN+rVV10 left them after a search in PBEsol, and also from where the other hybrid did, and corrected for its size, with r²SCAN+rVV10's changes of energy in a larger supercell of 120 atoms at four k-points", "program": "Our DFT code, after the semilocal runs in VASP 6.6.1, with our own scripts for the search, the relaxations and the size correction", "known_error": "As it's run here, against 9 measured levels of interstitials (all in Si or Ge), this method was 0.13 eV off on average, or 12% of the gap (28% at worst), where guessing mid-gap is 26% off. Any that it didn't find in the gap (2) count as at its edge. That missed our pass mark, since it lacked over a fifth of the levels. It gave no value for 1 more. As it's run here, against 33 measured levels of 4d and 5d metals on a site (21 in Si or Ge), this method was 0.12 eV off on average, or 10% of the gap (32% at worst), and mostly too high, where guessing mid-gap is 26% off. Any that it didn't find in the gap (6) count as at its edge. That passed our mark. The tests of the method as it's run here weren't blind: the calculation, and our rules for which values count, were refined after results on those cases had been seen, though nothing was fitted to them."}, "values": {"host_band_gap_eV": 1.44, "stable_charges": [6, 5, 3, -2, -3, -4], "further_charges_may_be_stable": true, "transition_levels": [{"charges": "+6/+5", "above_valence_band_eV": 0.04, "below_conduction_band_eV": 1.41}, {"charges": "+5/+3", "above_valence_band_eV": 0.21, "below_conduction_band_eV": 1.23}, {"charges": "+3/-2", "above_valence_band_eV": 1.06, "below_conduction_band_eV": 0.38}, {"charges": "-2/-3", "above_valence_band_eV": 1.27, "below_conduction_band_eV": 0.17}, {"charges": "-3/-4", "above_valence_band_eV": 1.3, "below_conduction_band_eV": 0.15}]}}, "DD-RSH-CAM": {"method": {"name": "DD-RSH-CAM supercell at one k-point, with the atoms relaxed from where r²SCAN+rVV10 left them after a search in PBEsol, and corrected for its size, with r²SCAN+rVV10's changes of energy in a larger supercell of 120 atoms at four k-points", "program": "Our DFT code, after the semilocal runs in VASP 6.6.1, with our own scripts for the search, the relaxations and the size correction", "known_error": "As it's run here, against 9 measured levels of interstitials (all in Si or Ge), this method was 0.23 eV off on average, or 20% of the gap (54% at worst), and mostly too high, where guessing mid-gap is 26% off. Any that it didn't find in the gap (2) count as at its edge. That missed our pass mark, since it lacked over a fifth of the levels. It gave no value for 1 more. As it's run here, against 31 measured levels of 4d and 5d metals on a site (21 in Si or Ge), this method was 0.17 eV off on average, or 13% of the gap (32% at worst), and mostly too high, where guessing mid-gap is 25% off. Any that it didn't find in the gap (6) count as at its edge. That passed our mark. It gave no value for 2 more. The tests of the method as it's run here weren't blind: the calculation, and our rules for which values count, were refined after results on those cases had been seen, though nothing was fitted to them."}, "values": {"host_band_gap_eV": 1.37, "stable_charges": [5, 3, -2, -3, -4], "further_charges_may_be_stable": true, "transition_levels": [{"charges": "+5/+3", "above_valence_band_eV": 0.09, "below_conduction_band_eV": 1.29}, {"charges": "+3/-2", "above_valence_band_eV": 1.04, "below_conduction_band_eV": 0.33}, {"charges": "-2/-3", "above_valence_band_eV": 1.31, "below_conduction_band_eV": 0.06}, {"charges": "-3/-4", "above_valence_band_eV": 1.31, "below_conduction_band_eV": 0.06}]}}}, "agreement": "The functionals r²SCAN+rVV10, HSE06 and DD-RSH-CAM agree that this defect can turn positive (a donor level) or negative (an acceptor level), but not on its charges: in r²SCAN+rVV10 it is stable at a charge of +6, +5, +4, +3, −2, −3 and −4; in HSE06 at +6, +5, +3, −2, −3 and −4; in DD-RSH-CAM at +5, +3, −2, −3 and −4. A level counts here however deep it is, and needn't dope the crystal. Further charges may be stable in HSE06 and DD-RSH-CAM. Of the levels that can be compared, (+6/+5) differs most: r²SCAN+rVV10 and HSE06 put it 17% and 3% of the way up their gaps, and differ by 14% of the gap. These results aren't independent: the hybrids start from r²SCAN+rVV10's structures and spins, or from each other's, and try no other charge, and r²SCAN+rVV10 takes HSE06's band edges.", "formation_energy_from_the_elements_in_mid_gap": {"about": "The guest comes from its element at 0 K, and any atom that it replaces returns to its own, so no compound limits their chemical potentials. The Fermi level is in the middle of HSE06's gap, and each method has its own lowest charge there. The elements have r²SCAN's structures and magnetic orders in each method, but for weak moments and moves worth under 0.05 eV, and any change that r²SCAN found in a larger supercell is added in each. Unless it's noted otherwise, the r²SCAN and rev-vdW-DF2 values are VASP's, shifted by our DFT code's difference from it on single points in r²SCAN. The HSE06 value comes from the same code and supercells as its levels, with no dispersion forces. The rev-vdW-DF2 value comes from single points in VASP on r²SCAN's structures and spins, at each charge within 0.5 eV of the lowest in r²SCAN. HSE06's and rev-vdW-DF2's formation energies haven't been checked against measurements. HSE06's value rests on elemental Mo, and a hybrid is poorly suited to a metal with partly filled d bands.", "r²SCAN+rVV10": {"program": "VASP, shifted towards our DFT code", "charge": 3, "energy_eV": 0.79}, "HSE06": {"program": "our DFT code", "charge": 3, "energy_eV": 0.6, "by_charge_with_fermi_level_at_valence_band_top_eV": {"+6": -2.02, "+5": -1.99, "+3": -1.56, "−2": 3.75, "−3": 5.01, "−4": 6.31}}, "rev-vdW-DF2": {"program": "VASP, shifted towards our DFT code", "charge": 3, "energy_eV": 1.22}, "agreement": {"on_the_sign": "they agree", "spread_eV": 0.62, "spread_as_percent_of_the_mean_size": 71}}, "explaining_quantities": {"about": "These are for the first supercell, and the charges that came out stable, except those whose energy is only an estimate. Each functional relaxes from the last one's structure, and stops once it's predicted to gain under 8 meV more (16 in r²SCAN, after its first step), so distances may be a few hundredths of an Å off its own minimum, or still the last one's. One k-point can split bonds that should be equal, by as much as 6% for a soft centre in a narrow gap, and so a splitting of that size doesn't show a real distortion. A guest's move off its site may be false too. Orbitals are Kohn–Sham ones at the supercell's one k-point, which misses the band edges, and count from that functional's own valence-band top with no correction for the cell's charge, so they aren't transition levels. The nearest atoms needn't all be bonded.", "host_band_edges_on_r²SCAN+rVV10's_structure_with_the_mean_potentials_aligned": {"r²SCAN+rVV10": {"valence_band_top_eV": 0.0, "conduction_band_bottom_eV": 1.09}, "HSE06": {"valence_band_top_eV": -0.21, "conduction_band_bottom_eV": 1.21}}, "host_static_permittivity_in_r²SCAN_principal_values": [12.8, 101.4, 108.6], "r²SCAN+rVV10": {"moments_and_shares": "within VASP's atomic spheres", "by_charge": {"+6": {"nearest_atoms_Å": {"Se": [2.31, 2.31, 2.32, 2.52]}, "largest_move_of_a_host_atom_Å": 1.4, "the_cell's_moment_μB": 0, "highest_filled_orbital": {"eV": -0.1, "percent_on_the_guest": 3}, "lowest_empty_orbital": {"eV": 0.71, "percent_on_the_guest": 55}}, "+5": {"nearest_atoms_Å": {"Se": [2.3, 2.56, 2.57, 2.65, 2.66], "Sb": [2.85]}, "largest_move_of_a_host_atom_Å": 0.71, "the_cell's_moment_μB": 1, "moment_on_the_guest_μB": 1.01, "highest_filled_orbital": {"eV": -0.08, "percent_on_the_guest": 15}, "lowest_empty_orbital": {"eV": 0.44, "percent_on_the_guest": 48}}, "+4": {"nearest_atoms_Å": {"Se": [2.39, 2.58, 2.6, 2.68, 2.68], "Sb": [2.79]}, "largest_move_of_a_host_atom_Å": 0.72, "the_cell's_moment_μB": 2, "moment_on_the_guest_μB": 1.67, "highest_filled_orbital": {"eV": 0.1, "percent_on_the_guest": 37}, "lowest_empty_orbital": {"eV": 0.55, "percent_on_the_guest": 46}}, "+3": {"nearest_atoms_Å": {"Se": [2.55, 2.61, 2.62, 2.7, 2.71], "Sb": [2.7]}, "largest_move_of_a_host_atom_Å": 0.79, "the_cell's_moment_μB": 3, "moment_on_the_guest_μB": 2.27, "highest_filled_orbital": {"eV": 0.05, "percent_on_the_guest": 28}, "lowest_empty_orbital": {"eV": 1.13, "percent_on_the_guest": 34}}, "-2": {"nearest_atoms_Å": {"Se": [2.55, 2.61, 2.69, 2.82], "Sb": [2.73, 2.78, 2.85, 3.17]}, "largest_move_of_a_host_atom_Å": 1.16, "the_cell's_moment_μB": 2, "moment_on_the_guest_μB": 1.47, "highest_filled_orbital": {"eV": 0.51, "percent_on_the_guest": 44}, "lowest_empty_orbital": {"eV": 1.14, "percent_on_the_guest": 26}}, "-3": {"nearest_atoms_Å": {"Se": [2.57, 2.65, 2.68, 2.88], "Sb": [2.7, 2.74, 2.86, 2.88]}, "largest_move_of_a_host_atom_Å": 1.09, "the_cell's_moment_μB": 1, "moment_on_the_guest_μB": 0.78, "highest_filled_orbital": {"eV": 0.64, "percent_on_the_guest": 40}, "lowest_empty_orbital": {"eV": 1.23, "percent_on_the_guest": 31}}, "-4": {"nearest_atoms_Å": {"Se": [2.6, 2.69, 2.76, 2.87], "Sb": [2.66, 2.7, 2.79, 2.83]}, "largest_move_of_a_host_atom_Å": 1.13, "the_cell's_moment_μB": 0, "highest_filled_orbital": {"eV": 0.82, "percent_on_the_guest": 43}, "lowest_empty_orbital": {"eV": 1.36, "percent_on_the_guest": 3}}}}, "HSE06": {"moments_and_shares": "Hirshfeld's and Voronoi's, in our DFT code", "by_charge": {"+6": {"nearest_atoms_Å": {"Se": [2.29, 2.29, 2.3, 2.51]}, "largest_move_of_a_host_atom_Å": 1.44, "the_cell's_moment_μB": 0, "highest_filled_orbital": {"eV": -0.09, "percent_on_the_guest": 2}, "lowest_empty_orbital": {"eV": 1.19, "percent_on_the_guest": 34}}, "+5": {"nearest_atoms_Å": {"Se": [2.28, 2.56, 2.57, 2.63, 2.65], "Sb": [2.85]}, "largest_move_of_a_host_atom_Å": 0.71, "the_cell's_moment_μB": 1, "moment_on_the_guest_μB": 1.04, "highest_filled_orbital": {"eV": -0.07, "percent_on_the_guest": 2}, "lowest_empty_orbital": {"eV": 0.83, "percent_on_the_guest": 33}}, "+3": {"nearest_atoms_Å": {"Se": [2.56, 2.61, 2.62, 2.68, 2.68], "Sb": [2.7]}, "largest_move_of_a_host_atom_Å": 0.79, "the_cell's_moment_μB": 3, "moment_on_the_guest_μB": 2.33, "highest_filled_orbital": {"eV": -0.01, "percent_on_the_guest": 10}, "lowest_empty_orbital": {"eV": 1.59, "percent_on_the_guest": 18}}, "-2": {"nearest_atoms_Å": {"Se": [2.55, 2.6, 2.68, 2.79], "Sb": [2.71, 2.77, 2.81]}, "largest_move_of_a_host_atom_Å": 1.2, "the_cell's_moment_μB": 2, "moment_on_the_guest_μB": 1.52, "highest_filled_orbital": {"eV": 0.45, "percent_on_the_guest": 23}, "lowest_empty_orbital": {"eV": 1.59, "percent_on_the_guest": 13}}, "-3": {"nearest_atoms_Å": {"Se": [2.58, 2.64, 2.67, 2.84], "Sb": [2.69, 2.75, 2.83, 2.83]}, "largest_move_of_a_host_atom_Å": 1.1, "the_cell's_moment_μB": 1, "moment_on_the_guest_μB": 0.82, "highest_filled_orbital": {"eV": 0.67, "percent_on_the_guest": 27}, "lowest_empty_orbital": {"eV": 1.68, "percent_on_the_guest": 15}}, "-4": {"nearest_atoms_Å": {"Se": [2.61, 2.68, 2.75, 2.83], "Sb": [2.64, 2.7, 2.76, 2.8]}, "largest_move_of_a_host_atom_Å": 1.14, "the_cell's_moment_μB": 0, "highest_filled_orbital": {"eV": 0.84, "percent_on_the_guest": 29}, "lowest_empty_orbital": {"eV": 1.76, "percent_on_the_guest": 1}}}}, "DD-RSH-CAM": {"moments_and_shares": "Hirshfeld's and Voronoi's, in our DFT code", "by_charge": {"+5": {"nearest_atoms_Å": {"Se": [2.28, 2.56, 2.57, 2.64, 2.65], "Sb": [2.84]}, "largest_move_of_a_host_atom_Å": 0.7, "the_cell's_moment_μB": 1, "moment_on_the_guest_μB": 1.2, "highest_filled_orbital": {"eV": -0.09, "percent_on_the_guest": 1}, "lowest_empty_orbital": {"eV": 0.69, "percent_on_the_guest": 30}}, "+3": {"nearest_atoms_Å": {"Se": [2.56, 2.62, 2.63, 2.68, 2.69], "Sb": [2.71]}, "largest_move_of_a_host_atom_Å": 0.8, "the_cell's_moment_μB": 3, "moment_on_the_guest_μB": 2.39, "highest_filled_orbital": {"eV": -0.05, "percent_on_the_guest": 6}, "lowest_empty_orbital": {"eV": 1.52, "percent_on_the_guest": 15}}, "-2": {"nearest_atoms_Å": {"Se": [2.55, 2.61, 2.68, 2.79], "Sb": [2.73, 2.79, 2.82]}, "largest_move_of_a_host_atom_Å": 1.2, "the_cell's_moment_μB": 2, "moment_on_the_guest_μB": 1.63, "highest_filled_orbital": {"eV": 0.36, "percent_on_the_guest": 17}, "lowest_empty_orbital": {"eV": 1.53, "percent_on_the_guest": 10}}, "-3": {"nearest_atoms_Å": {"Se": [2.57, 2.64, 2.66, 2.85], "Sb": [2.7, 2.75, 2.83, 2.86]}, "largest_move_of_a_host_atom_Å": 1.11, "the_cell's_moment_μB": 1, "moment_on_the_guest_μB": 0.98, "highest_filled_orbital": {"eV": 0.73, "percent_on_the_guest": 25}, "lowest_empty_orbital": {"eV": 1.64, "percent_on_the_guest": 12}}, "-4": {"nearest_atoms_Å": {"Se": [2.59, 2.67, 2.74, 2.83], "Sb": [2.64, 2.7, 2.76, 2.8]}, "largest_move_of_a_host_atom_Å": 1.15, "the_cell's_moment_μB": 0, "highest_filled_orbital": {"eV": 0.81, "percent_on_the_guest": 28}, "lowest_empty_orbital": {"eV": 1.7, "percent_on_the_guest": 2}}}}}, "structure": {"host": {"relaxed_in": "r²SCAN+rVV10", "relaxed_by": "our DFT code", "cell": {"a": 12.011, "b": 3.989, "c": 11.609}, "sites": [["Sb", "4c", 0.0304, 0.25, 0.171], ["Sb", "4c", 0.3552, 0.25, 0.9615], ["Se", "4c", 0.0531, 0.25, 0.6286], ["Se", "4c", 0.2104, 0.25, 0.3061], ["Se", "4c", 0.3721, 0.25, 0.5542]], "starting_structure": "a measured one from the Crystallography Open Database"}, "defect_in_r²SCAN+rVV10": {"supercell_vectors_Å": [[0.0, 0.0, -11.609], [0.0, -11.966, 0.0], [-12.011, 0.0, 0.0]], "the_16_nearest_atoms_from_the_guest_by_charge_Å": {"+6": [["Se", 1.19, -1.98, -0.15], ["Se", 1.21, 1.96, -0.15], ["Se", -2.12, -0.01, -0.93], ["Se", -0.28, 0.04, 2.5], ["Sb", 0.77, -0.01, -3.18], ["Sb", -1.86, -2.15, 1.8], ["Sb", -1.87, 2.17, 1.8], ["Se", 3.74, -0.05, 1.88], ["Se", 2.85, -1.95, -2.91], ["Se", 2.89, 1.92, -2.91], ["Sb", 0.07, 4.07, -2.0], ["Sb", 0.07, -4.11, -2.02], ["Se", -0.99, -2.04, -4.05], ["Se", -2.31, 3.92, -0.93], ["Se", -1.0, 1.99, -4.09], ["Se", -2.3, -3.97, -0.94]], "+5": [["Se", -0.86, 0.0, 2.14], ["Se", 1.67, 1.94, -0.11], ["Se", 1.66, -1.96, -0.08], ["Se", -1.76, 1.75, -0.93], ["Se", -1.77, -1.75, -0.95], ["Sb", 0.68, -0.02, -2.77], ["Sb", -3.54, 0.01, -0.12], ["Sb", 2.93, 0.03, 2.37], ["Se", -0.85, -3.93, 1.97], ["Se", -0.86, 3.97, 1.97], ["Se", 3.15, -0.02, -3.35], ["Se", -0.11, 2.03, -4.15], ["Sb", 0.7, 4.03, -2.17], ["Se", -0.1, -2.07, -4.14], ["Sb", 0.7, -4.1, -2.14], ["Sb", 4.15, -1.95, -1.13]], "+4": [["Se", 0.94, -0.01, 2.2], ["Se", -1.67, 1.97, -0.03], ["Se", -1.68, -1.98, 0.04], ["Se", 1.79, -1.78, -0.9], ["Se", 1.81, 1.78, -0.87], ["Sb", -0.67, -0.02, -2.71], ["Sb", 3.52, -0.02, -0.02], ["Sb", -2.86, 0.01, 2.38], ["Se", -3.14, 0.0, -3.25], ["Se", 0.83, -3.97, 2.05], ["Se", 0.85, 3.97, 2.03], ["Se", 0.08, 2.03, -4.09], ["Se", 0.07, -2.07, -4.09], ["Sb", -0.7, 4.04, -2.08], ["Sb", -0.68, -4.08, -2.08], ["Sb", -4.12, -1.94, -1.08]], "+3": [["Se", -1.15, 0.03, 2.28], ["Se", 1.68, -1.98, 0.2], ["Se", 1.69, 1.99, 0.19], ["Se", -1.91, -1.78, -0.69], ["Sb", 0.68, -0.01, -2.61], ["Se", -1.89, 1.81, -0.68], ["Sb", -3.35, 0.03, 0.67], ["Sb", 2.86, 0.04, 2.5], ["Se", -0.14, 2.05, -3.93], ["Se", -0.14, -2.07, -3.93], ["Se", 3.16, 0.0, -3.13], ["Sb", 0.68, 4.02, -1.88], ["Sb", 0.67, -4.06, -1.89], ["Se", -0.92, -3.92, 2.23], ["Sb", 4.11, -1.95, -0.92], ["Sb", 4.14, 1.96, -0.91]], "-2": [["Se", -0.97, 1.21, 2.02], ["Se", 1.01, -0.59, -2.34], ["Se", -0.51, -2.48, 0.93], ["Sb", 2.16, 1.54, -0.65], ["Sb", -2.44, -0.59, -1.2], ["Se", 2.38, -0.45, 1.46], ["Sb", -1.12, 2.48, -0.83], ["Sb", 1.85, -2.57, -0.14], ["Sb", 0.45, -0.64, 3.5], ["Se", -2.46, 1.4, -3.01], ["Se", 0.91, 3.39, -2.32], ["Se", 2.69, 3.25, 1.57], ["Se", -4.34, 1.37, 0.2], ["Sb", -0.09, 1.33, -4.37], ["Se", -2.35, -2.69, -2.87], ["Se", -3.41, -0.68, 3.08]], "-3": [["Se", -1.0, 1.27, -1.99], ["Se", 0.88, -0.43, 2.46], ["Se", -0.58, -2.4, -1.04], ["Sb", 2.11, 1.59, 0.54], ["Sb", -2.46, -0.49, 1.11], ["Sb", -1.11, 2.53, 0.74], ["Sb", 1.74, -2.29, 0.15], ["Se", 2.34, -0.37, -1.64], ["Sb", 0.37, -0.63, -3.53], ["Se", -2.53, 1.48, 2.93], ["Se", 0.92, 3.44, 2.23], ["Se", 2.53, 3.35, -1.63], ["Sb", -0.2, 1.41, 4.28], ["Se", -2.46, -2.57, 2.79], ["Se", -4.42, 1.53, -0.21], ["Se", -3.47, -0.6, -3.1]], "-4": [["Se", -1.03, 1.24, -2.04], ["Sb", 2.05, 1.6, 0.53], ["Se", 0.81, -0.41, 2.53], ["Sb", -2.44, -0.51, 1.03], ["Se", -0.6, -2.39, -1.23], ["Sb", 1.62, -2.27, 0.18], ["Sb", -1.15, 2.49, 0.71], ["Se", 2.34, -0.36, -1.62], ["Sb", 0.38, -0.62, -3.52], ["Se", -2.58, 1.44, 2.9], ["Se", 0.84, 3.44, 2.24], ["Se", 2.47, 3.35, -1.64], ["Sb", -0.27, 1.42, 4.26], ["Se", -2.51, -2.57, 2.78], ["Sb", 0.38, 3.28, -3.34], ["Se", -4.47, 1.52, -0.24]]}}}, "notes": {"on all the methods": ["Charges from +6 to −4 were calculated, in a supercell of 60 atoms whose images lie 11.6 Å apart. There, at one mean-value k-point, away from Γ, VASP relaxed 394 defect structures with PBEsol, and then, with r²SCAN+rVV10, the best at each charge that the defect held. A relaxation stops, often at its first step in the second functional, once it is predicted to gain under 4 meV more in the first or 8 meV in the second (16 after its first step), and that gain is counted. One that runs out of steps may have up to 50 meV left. The size correction (after Kumagai and Oba) uses a static permittivity of 13 to 109 by axis. Of the structures in PBEsol, 264 began from random places, at charges of +6, +5, +4, +3, +2, +1, 0, −1, −2, −3 and −4, and 24 of these came to no usable end. An earlier best structure at each such charge was also relaxed further in PBEsol, towards a tolerance of 0.2 meV. Where PBEsol left other forms near the best there, the lowest few were relaxed in r²SCAN+rVV10 too. Last, seven in PBEsol began from the best structure of a nearby charge. That stage, with its finds carried to nearby charges, lowered the first supercell's own state by 0.31 eV at 0, 0.17 eV at −1, 0.26 eV at −2, 0.24 eV at −3 and 0.34 eV at −4. Since the first supercell's size can decide between close structures, six more of them, at charges of +6, +5 and +4, were relaxed in r²SCAN+rVV10 in a larger one too. So was one that came of relaxing a winner's structure at a nearby charge in the first supercell, at a charge of +5. For the charge +6 such a structure lies 0.27 eV (19% of HSE06's gap) below the earlier choice there, and 0.30 eV above it in the first supercell. It takes that one's place in both cells. For the charge +4 such a structure lies 0.16 eV (11% of HSE06's gap) below the earlier choice there, and 0.05 eV above it in the first supercell. It takes that one's place in both cells. A structure that was replaced didn't go on to the hybrids, in which it could be the lower.", "Only its likeliest places and some random ones were calculated, so a lower one may have been missed.", "A guest that takes a host atom's site, and leaves that atom between the others, can count as this defect too, but the search often misses such forms. The values aren't compared with those of the two as separate defects, which may cost less.", "Only the nearest neighbours are listed, so longer bonds may be left out.", "Every value leaves out spin–orbit coupling, which in r²SCAN+rVV10 narrows the host's gap by 0.09 eV (8%).", "The host was relaxed with its symmetry kept. On a coarser k-mesh that both codes took, VASP's gap with the supercell's PAW files differs from our DFT code's in HSE06 by −0.030 eV (−2.1%), and in DD-RSH-CAM by −0.054 eV (−4.0%). The conduction-band bottom is set by our DFT code's gap, so depths below it from VASP's cells would change by as much against VASP's own.", "DD-RSH-CAM's share of exact exchange comes from the electronic permittivity in r²SCAN, and wasn't made self-consistent. Fitted to the screening in the random-phase approximation on r²SCAN's bands, its inverse range is 1.19 Å⁻¹.", "The search can still miss a lower structure. In 91 settled defects of a random sample, twelve further random starting structures at each charge that they held lowered the least energy at some Fermi level by over 0.1 eV in 11, in r²SCAN's first supercell. The median of those falls was 0.4 eV (17% of the gap), and the largest 1.9 eV. Counting unstable charges too, 27 of 424 states fell by over 0.1 eV. This record's search had one more round than was tested there, and how often that still misses a structure wasn't measured.", "At a charge of 0, −1, −2, −3 and −4, the search's last stage replaced its earlier state, for a gain of under 0.5 eV. That earlier state could still be the lower in a larger supercell or a hybrid.", "To scale any error here, 0.1 eV is 7.1% of this crystal's gap in HSE06. The tests and other runs of ours that the methods' notes cite mostly used earlier builds of the programs."], "on r²SCAN+rVV10": ["Aligned by the mean electrostatic potential, HSE06's valence-band top lies 0.21 eV below r²SCAN+rVV10's, and its conduction-band bottom 0.12 eV above r²SCAN+rVV10's, whose gap is 1.09 eV with the supercell's settings. Unless it is said below, a deep level stays put while those edges move, so its depth changes by that edge's shift.", "With r²SCAN+rVV10, VASP also relaxed the states that are stable or nearly so in a larger supercell, of 120 atoms whose images lie 16.7 Å apart, and corrected them likewise. That changed their energies by +0.22 eV at +6, +0.57 eV at +5, +0.26 eV at +4, +0.24 eV at +3, +0.13 eV at +2, +0.03 eV at +1, +0.05 eV at 0, +0.08 eV at −1, +0.09 eV at −2, +0.08 eV at −3 and +0.12 eV at −4. In that cell they and the perfect crystal were last relaxed with four k-points in place of one, which by itself changed their energies by up to 0.03 eV. The results include those changes, while the structures and the relaxation that follows a capture are the first cell's. Any other charge takes the change of the nearest one that was repeated, or of that one's earlier structure where the larger cell chose another. Counting from the valence-band top, and with the structures that the larger cell chose, the first cell alone gave (+5/+3) at 0.47 eV; (+3/−2) at 1.03 eV; (−2/−4) at 1.19 eV. A still larger cell might move (+6/+5), (+5/+4) and the formation energy by up to as much again, either way.", "The level (+3/−2) takes more than one electron at once (negative U), and there the charge +2 lies 0.14 eV higher, +1 lies 0.29 eV higher, 0 lies 0.11 eV higher and −1 lies 0.15 eV higher.", "At a charge of +4, with two unpaired electrons and 82% of the atoms' spin on one Mo, it has 5 Se at 2.39 to 2.68 Å and 1 Sb at 2.79 Å, and 2 Sb atoms have moved 0.6 to 0.7 Å away from it. At a charge of +3, with three unpaired electrons and 88% of the atoms' spin on one Mo, it has 5 Se at 2.55 to 2.71 Å and 1 Sb at 2.70 Å, and one Sb atom has moved 0.8 Å away from it. At a charge of +5, with one unpaired electron and 77% of the atoms' spin on one Mo, it has 5 Se at 2.30 to 2.66 Å, and 2 Sb atoms have moved 0.7 Å away from it. At a charge of +6, it has 4 Se at 2.31 to 2.52 Å, and one Sb atom has moved 1.4 Å away from it. At a charge of −2, with two unpaired electrons and 78% of the atoms' spin on one Mo, it has 4 Se at 2.55 to 2.82 Å and 3 Sb at 2.73 to 2.85 Å, and one Se atom has moved 1.2 Å away from it.", "At a charge of 0 it or the atoms near it can rearrange, but the best such structure that was found misses being stable by 0.11 eV where it comes nearest: it has 3 Se at 2.27 to 2.64 Å and 2 Sb at 2.73 to 2.76 Å, and one Sb atom has moved 1.1 Å away from it.", "From its element at 0 K, whatever else that would form, it costs 1.30 eV less.", "At a charge of −2 the defect can capture a hole from the valence-band top, which frees 0.85 eV. Its luminescence isn't settled, since too much of its relaxation depends on how the final state lies in the supercell. The atoms then rearrange, by 37.2 amu^½ Å in mass-weighted distance. An atom moves by 1.5 Å or more, even to the nearest copy of the final structure. Any error in HSE06's gap passes into these energies. The two charges' structures weren't found in matching places and orientations, and copies that are alike in the crystal can differ in energy in this supercell at its one k-point. So the final state was relaxed again from its copy nearest the initial structure, and ended 0.19 eV higher. This capture is at the level (−1/−2), 0.85 eV above the valence-band top and 0.56 eV below the conduction-band bottom. That isn't among the levels above, since the state at a charge of −1 misses being stable by 0.15 eV where it comes nearest. In that state, with one unpaired electron and 78% of the atoms' spin on one Mo, it has 4 Se at 2.36 to 2.81 Å and 3 Sb at 2.74 to 2.80 Å, and one Sb atom has moved 1.1 Å away from it.", "At a charge of −4 at least one starting structure didn't settle, or moved atoms too far out for this cell, and is left out. Where Mo has a partly filled d or f shell, its levels are less sure, since r²SCAN misplaces such a shell. That near the valence-band top, and at so high a charge, (+6/+5) and (+5/+4) may not lie in the gap at all, given the error of the correction for the cell's size. That near the conduction-band bottom, and at so high a charge, (−2/−3) and (−3/−4) may not lie in the gap at all, given the error of the correction for the cell's size. At a charge of +6 the correction for the cell's size is 0.8 eV. It takes the charge as a point, and hasn't been tested here at so high a charge, so what rests on that state is less sure than usual.", "With the Fermi level less than 0.15 eV above the valence-band top its energy is below zero, so it would form until it had pushed the Fermi level back.", "The charges +5, +4 and −3 are stable by 0.03 eV at most, which is within this method's error, so they may not all be stable. Its structure at a charge of −3 and −4 isn't described here, and may differ by bonds that are broken or made.", "The chemical potentials rest on energies at 0 K in r²SCAN+rVV10, by our DFT code, of the elements, the host and any competing phases, each relaxed within its symmetry and searched for lower magnetic states in small cells. Those phases were picked from lists of known and predicted crystals by earlier calculations and learned potentials' estimates, so one may have been missed. Unmeasured cells that seem to be only the host with a little of the guest weren't counted."], "on HSE06": ["Our DFT code then relaxed the perfect cell and 14 of the defect's structures in HSE06, on the same lattice but without dispersion forces. The perfect cell's atoms moved by up to 0.03 Å, which gained 0.14 eV, and the defect's structures were given the same moves beforehand. The valence-band top and the gap of 1.44 eV are HSE06's by our DFT code for the crystal's own cell, whose atoms were relaxed likewise, but on a k-mesh and with its symmetry kept. That widened the gap by 0.03 eV.", "At each structure's end our DFT code searched for a lower electronic state, with the net spin free. The atoms were held in that search, so it can miss a state that is lower only once they have moved. For the states that count it found none more than 0.03 eV lower.", "At a charge of −1 the defect was also relaxed from the structure and spin that it has in DD-RSH-CAM, which gave no clearly lower state that it holds tightly.", "With r²SCAN+rVV10, VASP also relaxed the states that are stable or nearly so in a larger supercell, of 120 atoms whose images lie 16.7 Å apart, and corrected them likewise. That changed their energies by +0.22 eV at +6, +0.57 eV at +5, +0.26 eV at +4, +0.24 eV at +3, +0.13 eV at +2, +0.03 eV at +1, +0.05 eV at 0, +0.08 eV at −1, +0.09 eV at −2, +0.08 eV at −3 and +0.12 eV at −4. In that cell they and the perfect crystal were last relaxed with four k-points in place of one, which by itself changed their energies by up to 0.03 eV. HSE06 wasn't run in that cell, and its energies at those charges are given the same changes. A still larger cell might move a level by up to as much again, either way. Any other charge takes the change of the nearest one that was repeated, or of that one's earlier structure where the larger cell chose another.", "As the Fermi level rises through the gap, the defect's charge goes from +6 to +5, then +3, then −2, then −3, then −4. (+6/+5) lies 0.04 eV above the valence-band top and 1.41 eV below the conduction-band bottom. (+5/+3) lies 0.21 eV above the valence-band top and 1.23 eV below the conduction-band bottom. It takes more than one electron at once, but there the charge +4 lies 0.05 eV higher, so near that a negative U isn't shown. (+3/−2) lies 1.06 eV above the valence-band top and 0.38 eV below the conduction-band bottom. It takes more than one electron at once (negative U), and there the charge +2 lies 0.19 eV higher, +1 lies 0.41 eV higher, 0 lies 0.29 eV higher and −1 lies 0.35 eV higher. (−2/−3) lies 1.27 eV above the valence-band top and 0.17 eV below the conduction-band bottom. (−3/−4) lies 1.30 eV above the valence-band top and 0.15 eV below the conduction-band bottom.", "Counting from the valence-band top, the study from r²SCAN+rVV10's energies, in HSE06's gap of 1.41 eV on r²SCAN's structure, has (+6/+5) at 0.24 eV; (+5/+4) at 0.29 eV; (+4/+3) at 0.33 eV; (+3/−2) at 1.00 eV; (−2/−3) at 1.18 eV; (−3/−4) at 1.23 eV.", "At a charge of +5, with one unpaired electron and 70% of the atoms' spin on one Mo, it has 5 Se at 2.28 to 2.65 Å, and 2 Sb atoms have moved 0.7 Å off their sites. At a charge of +3, with three unpaired electrons and 77% of the atoms' spin on one Mo, it has 5 Se at 2.56 to 2.68 Å and 1 Sb at 2.70 Å, and one Sb atom has moved 0.8 Å away from it. At a charge of +6, it has 4 Se at 2.29 to 2.51 Å, and one Sb atom has moved 1.4 Å away from it. At a charge of −2, with two unpaired electrons and 70% of the atoms' spin on one Mo, it has 4 Se at 2.55 to 2.79 Å and 3 Sb at 2.71 to 2.81 Å, and one Se atom has moved 1.2 Å away from it. At a charge of −3, with one unpaired electron and 68% of the atoms' spin on one Mo, it has 4 Se at 2.58 to 2.84 Å and 4 Sb at 2.69 to 2.83 Å, and 2 Sb atoms have moved 0.9 to 1.1 Å off their sites.", "The defect's own relaxation in HSE06 gained 0.09 eV at +6, 0.08 eV at +5, 0.04 eV at +4, 0.03 eV at +3, 0.03 eV at +2, 0.03 eV at +1, 0.08 eV at 0, 0.06 eV at −1, 0.06 eV at −2, 0.07 eV at −3 and 0.08 eV at −4.", "The following capture's numbers are only for information, and aren't settled, since one of its two states isn't counted as stable. At a charge of −1 the defect can capture an electron from the conduction-band bottom, which frees 0.74 eV. The atoms then rearrange, by 37.2 amu^½ Å in mass-weighted distance, and give 0.75 eV to phonons, which is more than that, so it gives off no light. Of that relaxation, 0.16 eV is the correction for the cell's size, mostly for the ions' polarisation beyond it. The motion and its forces are only those within the cell. An atom moves by 1.5 Å or more, even to the nearest copy of the final structure. Any error in HSE06's gap passes into these energies. So this capture's relaxation probably includes a step from one well to another, which one pair of parabolas doesn't describe, and no phonon energy, Huang–Rhys factor, barrier or width is given. This capture is at the level (−1/−2), 0.71 eV above the valence-band top and 0.74 eV below the conduction-band bottom. That isn't among the levels above, since the state at a charge of −1 misses being stable by 0.35 eV where it comes nearest. In that state, with one unpaired electron and 71% of the atoms' spin on one Mo, it has 4 Se at 2.35 to 2.82 Å and 3 Sb at 2.71 to 2.81 Å, and one Sb atom has moved 1.1 Å away from it.", "At a charge of −4 at least one starting structure didn't settle, or moved atoms too far out for this cell, and is left out. Where Mo has a partly filled d or f shell, its levels are less sure, since its starting structures and spins come from semilocal functionals, and a hybrid too can misplace such a shell. That near the valence-band top, and at so high a charge, (+6/+5) and (+5/+3) may not lie in the gap at all, given the error of the correction for the cell's size. That near the conduction-band bottom, and at so high a charge, (−2/−3) and (−3/−4) may not lie in the gap at all, given the error of the correction for the cell's size. At a charge of +6 the correction for the cell's size is 0.0 eV. It takes the charge as a point, and hasn't been tested here at so high a charge, so what rests on that state is less sure than usual.", "The charge −3 is stable by only 0.02 eV, which is within this method's error, so it may not be stable at all."], "on DD-RSH-CAM": ["Our DFT code then relaxed the perfect cell and 13 of the defect's structures in DD-RSH-CAM, on the same lattice but without dispersion forces. The perfect cell's atoms moved by up to 0.03 Å, which gained 0.07 eV, and the defect's structures were given the same moves beforehand. The valence-band top and the gap of 1.37 eV are DD-RSH-CAM's by our DFT code for the crystal's own cell, whose atoms were relaxed likewise, but on a k-mesh and with its symmetry kept. That widened the gap by 0.02 eV. DD-RSH-CAM's share of exact exchange falls from 100% at short range to 7% at long range, which is the inverse of the crystal's electronic permittivity, and is half way between at 0.4 Å.", "At each structure's end our DFT code searched for a lower electronic state, with the net spin free. The atoms were held in that search, so it can miss a state that is lower only once they have moved. For the states that count it found none more than 0.03 eV lower.", "With r²SCAN+rVV10, VASP also relaxed the states that are stable or nearly so in a larger supercell, of 120 atoms whose images lie 16.7 Å apart, and corrected them likewise. That changed their energies by +0.22 eV at +6, +0.57 eV at +5, +0.26 eV at +4, +0.24 eV at +3, +0.13 eV at +2, +0.03 eV at +1, +0.05 eV at 0, +0.08 eV at −1, +0.09 eV at −2, +0.08 eV at −3 and +0.12 eV at −4. In that cell they and the perfect crystal were last relaxed with four k-points in place of one, which by itself changed their energies by up to 0.03 eV. DD-RSH-CAM wasn't run in that cell, and its energies at those charges are given the same changes. A still larger cell might move a level by up to as much again, either way. Any other charge takes the change of the nearest one that was repeated, or of that one's earlier structure where the larger cell chose another.", "As the Fermi level rises through the gap, the defect's charge goes from +5 to +3, then −2, then −3, then −4. (+5/+3) lies 0.09 eV above the valence-band top and 1.29 eV below the conduction-band bottom. It takes more than one electron at once, but there the charge +4 lies 0.01 eV higher, so near that a negative U isn't shown. (+3/−2) lies 1.04 eV above the valence-band top and 0.33 eV below the conduction-band bottom. It takes more than one electron at once (negative U), and there the charge +2 lies 0.19 eV higher, +1 lies 0.40 eV higher, 0 lies 0.32 eV higher and −1 lies 0.32 eV higher. (−2/−3) lies 1.31 eV above the valence-band top and 0.06 eV below the conduction-band bottom. (−3/−4) lies 1.31 eV above the valence-band top and 0.06 eV below the conduction-band bottom.", "Counting from the valence-band top, the study from r²SCAN+rVV10's energies, in HSE06's gap of 1.4 eV, has (+6/+5) at 0.24 eV; (+5/+4) at 0.29 eV; (+4/+3) at 0.33 eV; (+3/−2) at 1.00 eV; (−2/−3) at 1.18 eV; (−3/−4) at 1.23 eV. That puts (+6/+5) 1.18 eV, (+5/+4) 1.12 eV, (+4/+3) 1.08 eV, (+3/−2) 0.42 eV, (−2/−3) 0.23 eV and (−3/−4) 0.18 eV below HSE06's conduction-band bottom.", "At a charge of +5, with one unpaired electron and 69% of the atoms' spin on one Mo, it has 5 Se at 2.28 to 2.65 Å, and 2 Sb atoms have moved 0.7 Å off their sites. At a charge of +3, with three unpaired electrons and 79% of the atoms' spin on one Mo, it has 5 Se at 2.56 to 2.69 Å and 1 Sb at 2.71 Å, and one Sb atom has moved 0.8 Å away from it. At a charge of −2, with two unpaired electrons and 72% of the atoms' spin on one Mo, it has 4 Se at 2.55 to 2.79 Å and 3 Sb at 2.73 to 2.82 Å, and one Se atom has moved 1.2 Å away from it. At a charge of −3, with one unpaired electron and 68% of the atoms' spin on one Mo, it has 4 Se at 2.57 to 2.85 Å and 4 Sb at 2.70 to 2.86 Å, and 2 Sb atoms have moved 0.9 to 1.1 Å off their sites. At a charge of −4, it has 4 Se at 2.59 to 2.83 Å and 4 Sb at 2.64 to 2.80 Å, and one Sb atom has moved 1.1 Å towards it.", "At a charge of +6 it can rearrange, but the best such structure that was found misses being stable by 0.02 eV where it comes nearest: it has 4 Se at 2.28 to 2.50 Å, and one Sb atom has moved 1.4 Å away from it.", "The defect's own relaxation in DD-RSH-CAM gained 0.06 eV at +6, 0.05 eV at +5, 0.03 eV at +4, 0.02 eV at +3, 0.02 eV at +2, 0.02 eV at +1, 0.06 eV at 0, 0.06 eV at −1, 0.05 eV at −2, 0.04 eV at −3 and 0.05 eV at −4.", "The following capture's numbers are only for information, and aren't settled, since one of its two states isn't counted as stable. At a charge of −2 the defect can capture a hole from the valence-band top, which frees 0.72 eV. Its luminescence isn't settled, since too much of its relaxation depends on how the final state lies in the supercell, so these numbers are only for information. The atoms then rearrange, by 39.3 amu^½ Å in mass-weighted distance, and give 0.42 eV to phonons, so the emission peaks at 0.30 eV. Of that relaxation, 0.05 eV is the correction for the cell's size, mostly for the ions' polarisation beyond it. The motion and its forces are only those within the cell. An atom moves by 1.5 Å or more, even to the nearest copy of the final structure. Any error in DD-RSH-CAM's gap passes into these energies. So this capture's relaxation may include a step from one well to another, which one pair of parabolas doesn't describe, and no phonon energy, Huang–Rhys factor, barrier or width is given. The two charges' structures weren't found in matching places and orientations, and copies that are alike in the crystal can differ in energy in this supercell at its one k-point. So the final state was relaxed again from its copy nearest the initial structure, and ended 0.15 eV higher. The relaxation above is to the state as first found, and is unsure by at least that difference, which is 36% of it. This capture is at the level (−1/−2), 0.72 eV above the valence-band top and 0.65 eV below the conduction-band bottom. That isn't among the levels above, since the state at a charge of −1 misses being stable by 0.32 eV where it comes nearest. In that state, with three unpaired electrons and 65% of the atoms' spin on one Mo, it has 4 Se at 2.48 to 2.70 Å and 3 Sb at 2.75 to 2.90 Å, and one Sb atom has moved 1.1 Å away from it.", "At a charge of −4 at least one starting structure didn't settle, or moved atoms too far out for this cell, and is left out. Where Mo has a partly filled d or f shell, its levels are less sure, since its starting structures and spins come from semilocal functionals, and a hybrid too can misplace such a shell. That near the valence-band top, and at so high a charge, (+5/+3) may not lie in the gap at all, given the error of the correction for the cell's size. That near the conduction-band bottom, and at so high a charge, (−2/−3) and (−3/−4) may not lie in the gap at all, given the error of the correction for the cell's size. At a charge of +5 the correction for the cell's size is −0.2 eV. It takes the charge as a point, and hasn't been tested here at so high a charge, so what rests on that state is less sure than usual.", "The charge −3 is stable by only 0.01 eV, which is within this method's error, so it may not be stable at all."]}, "run_times": ["HSE06 single point, with a search for lower states, in our DFT code, 2 runs (60 to 61 atoms): 223 to 331 s each on 8 vCPUs (AMD EPYC).", "HSE06 relaxation, with a search for lower states, in our DFT code, 16 runs (60 to 61 atoms): 258 to 2,507 s each on 8 vCPUs (AMD EPYC, Intel Xeon).", "HSE06 band edges of the host in our DFT code (20 atoms): 21 s on 16 vCPUs (AMD EPYC).", "HSE06 relaxation of the host's own cell in our DFT code (20 atoms): 90 s on 8 vCPUs (AMD EPYC).", "HSE06 band edges of the host in our DFT code (20 atoms): 42 s on 8 vCPUs (Intel Xeon).", "DD-RSH-CAM single point, with a search for lower states, in our DFT code, 2 runs (60 to 61 atoms): 271 to 1,515 s each on 8 vCPUs (AMD EPYC, Intel Xeon).", "DD-RSH-CAM relaxation, with a search for lower states, in our DFT code, 15 runs (60 to 61 atoms): 269 to 3,502 s each on 8 vCPUs (AMD EPYC, Intel Xeon).", "DD-RSH-CAM band edges of the host in our DFT code (20 atoms): 33 s on 16 vCPUs (AMD EPYC).", "DD-RSH-CAM relaxation of the host's own cell in our DFT code (20 atoms): 147 s on 8 vCPUs (AMD EPYC).", "DD-RSH-CAM band edges of the host in our DFT code (20 atoms): 92 s on 8 vCPUs (AMD EPYC).", "HSE06 single point of a reference in our DFT code (1 atoms): 11 s on 8 vCPUs (AMD EPYC).", "r²SCAN+rVV10 single point, with a search for lower states, in our DFT code, 8 runs (60 to 61 atoms): 104 to 399 s each on 8 vCPUs (Intel Xeon).", "r²SCAN+rVV10 single point of a reference in our DFT code (1 atoms): 4 s on 8 vCPUs (AMD EPYC).", "G₀W₀ of the host in our DFT code (20 atoms): 87 s on 16 vCPUs (Intel Xeon).", "G₀W₀ of a doped supercell in our DFT code, 2 runs (61 atoms): 118 to 244 s each on 16 vCPUs (AMD EPYC, Intel Xeon)."]}